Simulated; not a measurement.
{"formula": "Ca2CdTeO6", "space_group": "P2_1/c", "property": "effective masses", "method": {"name": "r²SCAN without spin–orbit coupling or phonons, as the bare bands' conductivity masses, averaged over each edge's carriers at 300 K", "program": "The DFT code and BoltzTraP2 26.3.1", "known_error": "We have no test on bands as narrow as its holes', whose masses depend strongly on the functional, and whose real carriers often hop as small polarons, while in our tests the electrons' masses of 12 semiconductors were 8% off HSE06's."}, "notes": ["A carrier's mass is the harmonic mean over directions.", "The distance to the next band is the least at one k-point, among the states within 0.1 eV of the edge.", "The remaining notes are on the crystal's structure and ground state.", "The gap in r²SCAN is typically 20 to 30% too narrow, by our tests."], "values": {"electron_mass_mₑ": 0.44, "electron_masses_by_direction_mₑ": {"along b": 0.41, "at 27° from [101]": 0.45, "at 9° from [10−1]": 0.48}, "electron_density_of_states_mass_mₑ": 0.44, "effective_density_of_conduction_states_at_300_K_per_cm3": 7.3e+18, "conduction_bottom_at": "Γ", "distance_to_the_next_conduction_band_eV": 1.81, "hole_mass_mₑ": 3.8, "hole_masses_by_direction_mₑ": {"at 8° from the normal to the ab plane": 2.0, "along b": 6.3, "at 8° from a": 7.3}, "hole_density_of_states_mass_mₑ": 8.0, "effective_density_of_valence_states_at_300_K_per_cm3": 5.7e+20, "valence_top_at": "Γ", "distance_to_the_next_valence_band_eV": 0.0}, "structure": {"cell": {"a": 5.541, "b": 5.798, "c": 9.644, "beta": 124.38}, "sites": [["Ca", "4e", 0.2279, 0.058, 0.7452], ["Cd", "2a", 0, 0, 0], ["Te", "2d", 0.5, 0, 0.5], ["O", "4e", 0.1656, 0.1772, 0.4503], ["O", "4e", 0.2608, 0.7247, 0.4296], ["O", "4e", 0.3885, 0.0547, 0.2733]], "relaxed_in": "r²SCAN", "starting_structure": "a calculated one from the Open Quantum Materials Database"}, "ground_state": {"method": "r²SCAN", "program": "dft", "energy_above_hull_meV_per_atom": 0, "magnetic_order": "none"}, "run_times": {"this_property": ["r²SCAN single point with band energies, 6 runs (20 atoms, 36 k-points): from 10 s (bands at 46 k-points) to 30 s (bands at 320 k-points) on 16 vCPUs (AMD EPYC), summing to 1.7 min.", "BoltzTraP2, band interpolation and Boltzmann transport (20 atoms, 7 bands, 627 irreducible k-points): 25 s on 4 vCPUs (Intel Xeon).", "Together these used 29 vCPU-minutes."]}}